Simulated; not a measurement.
{"formula": "Cu2Al2Se3S", "space_group": "C2", "property": "a calculation that gave no result", "of": {"calculation": "a switching path"}, "method": {"name": "a switching path, for the crystal as relaxed in r²SCAN", "program": "The DFT code for the ground state"}, "notes": ["The remaining notes are on the crystal's structure and ground state.", "r²SCAN puts Cu's and Ag's filled d levels too high, so such a compound's gap is typically 0.6 to 1.1 eV too narrow, and can close."], "structure": {"cell": {"a": 12.183, "b": 5.52, "c": 5.516, "beta": 116.53}, "sites": [["Cu", "4c", 0.1179, 0, 0.8519], ["Al", "4c", 0.1227, 0.4793, 0.3787], ["Se", "2a", 0, 0.7332, 0], ["Se", "4c", 0.2502, 0.7341, 0.7502], ["S", "2b", 0, 0.2471, 0.5]], "relaxed_in": "r²SCAN", "starting_structure": "a calculated one from the Open Quantum Materials Database"}, "ground_state": {"method": "r²SCAN", "program": "dft", "energy_above_hull_meV_per_atom": 4, "magnetic_order": "none"}, "notes_on_the_results": {"notes": ["The polarisation would be the change from a reference, a non-polar structure halfway to the reversed crystal, and each one that DFT was given couldn't be relaxed, or changed too far as it relaxed. The search found only far references, which take a large shear, or a shift of over 1.2 Å for some atom or 0.56 Å as a root mean square. A real crystal may well not switch by so long a route. Of six far references that were found, DFT was given only the nearest two."]}, "run_times": {"this_calculation": ["The learned potential PET-OMat, screening of polarisation-switching paths (8 atoms, 6 paths): 25 s on 4 vCPUs (AMD EPYC).", "r²SCAN relaxation, 2 runs (8 atoms): 24 s (64 k-points, 20 steps) and 34 s (60 k-points, 18 steps) on 4 vCPUs (AMD EPYC).", "r²SCAN relaxation, 4 runs (8 atoms): from 12 s (120 k-points, 8 steps) to 27 s (540 k-points, 7 steps) on 16 vCPUs (AMD EPYC), summing to 73 s.", "r²SCAN single point (8 atoms, 540 k-points): 11 s on 16 vCPUs (AMD EPYC).", "Together these used 28 vCPU-minutes."]}}